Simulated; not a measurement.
{"material": "amorphous SiO₂/largely crystalline HfO₂ with an oxide layer of 75% Pb and 25% Cs", "family": "dipole layers between amorphous silica and largely crystalline hafnia", "design": {"dopant": "Cs", "codopant": "Pb", "share": 75}, "added_cations_1e14_per_cm2": {"Cs": 1.81, "Pb": 5.44}, "method": "Learned potentials made this structure. NEP89 quenched the two films, and PET-MAD relaxed them, and then, with every mass set to 25 u, melted the middle of the stack at 5000 K, held it at 3200 K for 4.5 ps, cooled it to 1400 K in 9 ps and then to 100 K, and relaxed it. r²SCAN at 500 eV (PAW, Γ point, dipole correction) then relaxed it for up to 12 steps, towards 0.12 eV/Å. Atoms tagged 0 stayed where the potentials put them, and those tagged 2 moved as one body. The undoped stacks' and crystalline oxides' values were calculated beforehand in the DFT code, with the same PAW files. A threshold shift is the vacuum step of a blank, which is the same stack with a layer of HfO₂, less this stack's.", "check_against_measurements": "This method missed its check: for six elements, differences between mean shifts were 0.32 V off, where 0.25 was allowed and predicting no change gives 0.44. That supports a large change's direction, and not its size. The other quantities are unchecked. No measured shift was compared for Cs. No measured shift was compared for Pb.", "limits": "There is no silicon channel, gate metal or fixed charge, and the layer was put at the interface by hand. The potentials have no explicit long-range electrostatics. PET-MAD's energies favour large dipoles more than r²SCAN's do, so it probably exaggerates differences between layers. The slab's free faces can set its gap. The melt's height is fixed by an assumed volume for each oxide, which the added thickness mostly repeats.", "note": "This is one small glass. Its step scatters from glass to glass by 0.6 to 1.2 V, depending on the layer, so only the mean of many is a prediction. A state's shares are as the DFT code divides it among the atoms, and another division would give other shares.", "zero_of_the_shifts": "The blank only adds HfO₂ to HfO₂, which should shift nothing, yet its vacuum step lies 0.26 ± 0.05 V from that of the stack with no layer, for an unknown cause. So the zero of these shifts is unsure by about that much, and those from the blank were mostly more negative than the measured ones.", "threshold_shift_of_all_cells_V": {"mean": -1.32, "standard_error": 0.08, "cells": 127, "mean_from_the_stack_with_no_layer": -1.052}, "r2SCAN": {"vacuum_step_hafnia_less_silica_eV": 1.517, "slab_gap_eV": 1.529, "highest_filled_state_shares": {"O": 0.95, "Si": 0.0, "Hf": 0.05, "Pb": 0.01, "Cs": 0.0}, "lowest_empty_state_shares": {"O": 0.38, "Si": 0.03, "Hf": 0.0, "Pb": 0.59, "Cs": 0.0}, "threshold_shift_V": -3.207, "largest_force_left_eV_per_angstrom": 0.077, "dopants": {"Cs": {"effective_coordination_number": 3.87, "oxygen_bond_angstrom": 3.056, "share_of_its_oxygens_on_Si": 0.8, "share_of_its_oxygens_on_Hf": 0.4}, "Pb": {"effective_coordination_number": 3.16, "oxygen_bond_angstrom": 2.286, "share_of_its_oxygens_on_Si": 0.24, "share_of_its_oxygens_on_Hf": 0.82}}, "Si_O_Si_bridges": 45, "oxygens_on_one_Si": 6, "O_O_bonds": 0}, "structure_from_the_learned_potentials": {"cell_angstrom": [10.5, 10.5, 30.0], "elements": "O O O O O O O O O Si O O Si Si O Si Si Si O O O O O O O Si O O O O O Si O O O O O O O O O O Si Si Si O Si O O O Si O O O Si Si O O Si Si Si O Si O Si Si O O Si O Si Si O Hf O O O O O O O Hf Hf O O O Hf Hf O Hf O O O Hf Hf O Hf O O O Hf O O O O O O Hf O O O O Hf O O Hf O Hf Hf O O O O Hf O Hf O O O O O Hf O Hf Hf O Hf Hf O Hf O Hf O O Pb Pb O O O Pb O O Cs Pb O Pb Cs O Pb", "tags": "100100010010101110101101110110001101111000110010000000101110111110110000222121121221112121122211111112121211212221111122122112111222221221222122111111111111111", "positions_angstrom": [[2.638, 2.702, 10.27], [7.977, 2.748, 6.979], [0.426, 9.484, 7.561], [5.82, 5.89, 17.079], [2.584, 2.646, 5.851], [4.185, 0.449, 6.312], [9.515, 9.741, 5.374], [1.54, 5.642, 9.966], [2.039, 4.202, 7.878], [7.746, 1.691, 8.174], [1.988, 8.269, 11.74], [6.371, 1.012, 7.718], [2.815, 1.243, 9.528], [0.568, 9.525, 5.935], [5.3, 0.548, 13.89], [5.366, 5.258, 9.776], [0.809, 7.878, 12.827], [9.56, 9.828, 8.349], [6.49, 10.448, 10.358], [1.297, 8.131, 5.437], [8.443, 6.049, 10.31], [4.378, 0.954, 9.477], [8.597, 4.931, 5.737], [7.741, 8.356, 11.28], [7.705, 2.156, 9.76], [3.561, 3.456, 11.459], [0.085, 3.268, 6.349], [0.065, 3.988, 11.537], [5.898, 6.581, 10.542], [8.351, 9.051, 7.593], [9.152, 0.88, 8.179], [5.559, 10.349, 6.97], [2.589, 4.596, 12.086], [0.548, 6.318, 12.429], [2.138, 6.81, 7.613], [2.081, 0.178, 10.518], [9.743, 9.369, 9.859], [6.653, 2.031, 12.204], [4.064, 2.428, 12.568], [9.245, 4.48, 8.321], [2.243, 1.184, 8.004], [7.773, 6.522, 7.688], [1.158, 5.17, 11.497], [3.868, 10.454, 14.412], [9.147, 3.828, 6.813], [1.614, 5.299, 5.554], [5.48, 2.084, 13.377], [8.038, 7.598, 5.352], [1.598, 0.23, 5.602], [6.657, 4.666, 8.948], [1.607, 3.85, 6.359], [4.051, 5.562, 8.871], [10.165, 6.702, 6.717], [6.602, 9.758, 5.831], [7.309, 1.162, 11.039], [1.216, 6.734, 6.278], [1.118, 8.042, 14.358], [7.261, 6.214, 12.83], [5.099, 10.003, 9.694], [2.69, 1.112, 6.434], [7.342, 6.766, 11.383], [3.028, 10.26, 12.999], [9.014, 9.321, 11.313], [4.212, 9.187, 10.764], [2.836, 9.607, 11.546], [8.066, 5.465, 8.869], [4.876, 4.109, 10.808], [8.643, 0.411, 11.598], [8.619, 6.443, 6.316], [5.19, 9.317, 8.202], [2.451, 5.576, 8.626], [8.099, 9.102, 5.982], [5.621, 3.98, 22.831], [4.152, 7.481, 24.218], [2.856, 2.234, 24.593], [1.74, 5.735, 21.064], [5.298, 9.23, 24.644], [3.77, 8.822, 19.058], [3.158, 0.969, 15.485], [8.151, 3.982, 22.641], [6.966, 2.189, 21.041], [6.738, 5.73, 23.122], [1.487, 2.234, 23.118], [10.053, 0.349, 19.035], [6.933, 5.628, 20.966], [8.984, 7.532, 18.328], [1.488, 9.232, 23.116], [3.587, 10.058, 17.245], [0.049, 2.23, 24.645], [2.947, 0.609, 20.555], [4.44, 3.863, 18.794], [2.857, 9.235, 24.591], [2.855, 5.736, 24.592], [4.151, 0.48, 24.221], [8.231, 3.903, 20.571], [4.094, 2.476, 20.778], [2.971, 4.165, 20.387], [7.245, 0.483, 18.994], [4.891, 0.318, 20.197], [4.042, 6.019, 20.027], [5.813, 9.31, 19.293], [2.901, 7.482, 22.634], [1.919, 9.329, 20.996], [5.296, 5.73, 24.644], [6.584, 7.414, 19.182], [8.106, 5.733, 24.598], [9.483, 2.338, 20.38], [5.567, 2.166, 19.442], [0.371, 3.983, 22.832], [7.066, 9.23, 20.988], [0.372, 7.483, 22.831], [0.05, 9.232, 24.644], [9.402, 7.482, 24.224], [5.67, 9.345, 17.322], [10.031, 2.626, 17.432], [5.735, 5.464, 18.968], [6.99, 3.768, 18.977], [10.444, 8.969, 18.392], [4.15, 3.98, 24.222], [8.152, 0.482, 22.639], [9.362, 5.518, 20.057], [8.108, 2.234, 24.599], [8.153, 7.481, 22.64], [0.595, 2.134, 19.017], [1.596, 3.952, 18.948], [6.739, 2.232, 23.124], [1.196, 7.383, 18.948], [1.637, 9.391, 17.123], [2.297, 0.944, 18.665], [2.901, 0.482, 22.635], [5.623, 0.482, 22.832], [9.404, 0.481, 24.222], [0.373, 0.482, 22.828], [1.486, 5.734, 23.118], [2.595, 7.483, 20.342], [5.298, 2.231, 24.648], [6.739, 9.232, 23.121], [8.569, 0.351, 20.527], [5.625, 7.481, 22.83], [9.401, 3.981, 24.225], [8.107, 9.234, 24.596], [8.289, 7.322, 20.355], [2.899, 3.982, 22.637], [0.048, 5.732, 24.646], [7.164, 7.692, 16.666], [4.054, 3.021, 16.381], [1.624, 2.173, 20.975], [5.746, 3.097, 14.558], [4.81, 1.373, 17.642], [0.621, 10.067, 15.256], [9.419, 9.629, 16.7], [3.949, 9.154, 15.339], [8.634, 4.265, 14.235], [10.495, 2.68, 9.907], [9.51, 8.96, 20.418], [0.078, 5.522, 18.117], [4.51, 6.375, 14.209], [10.048, 8.844, 12.431], [8.344, 1.15, 16.978]]}, "structure_after_r2SCAN": {"cell_angstrom": [10.5, 10.5, 30.0], "elements": "O O O O O O O O O Si O O Si Si O Si Si Si O O O O O O O Si O O O O O Si O O O O O O O O O O Si Si Si O Si O O O Si O O O Si Si O O Si Si Si O Si O Si Si O O Si O Si Si O Hf O O O O O O O Hf Hf O O O Hf Hf O Hf O O O Hf Hf O Hf O O O Hf O O O O O O Hf O O O O Hf O O Hf O Hf Hf O O O O Hf O Hf O O O O O Hf O Hf Hf O Hf Hf O Hf O Hf O O Pb Pb O O O Pb O O Cs Pb O Pb Cs O Pb", "tags": "100100010010101110101101110110001101111000110010000000101110111110110000222121121221112121122211111112121211212221111122122112111222221221222122111111111111111", "positions_angstrom": [[2.604, 2.674, 10.262], [7.977, 2.748, 6.979], [0.426, 9.484, 7.561], [6.416, 5.774, 16.752], [2.584, 2.646, 5.851], [4.185, 0.449, 6.312], [9.515, 9.741, 5.374], [1.551, 5.658, 9.959], [2.039, 4.202, 7.878], [7.746, 1.691, 8.174], [1.927, 8.223, 11.604], [6.371, 1.012, 7.718], [2.825, 1.232, 9.524], [0.568, 9.525, 5.935], [5.468, 0.483, 13.601], [5.361, 5.25, 9.782], [0.822, 7.84, 12.772], [9.56, 9.828, 8.349], [6.484, 10.429, 10.362], [1.297, 8.131, 5.437], [8.443, 6.086, 10.29], [4.387, 0.941, 9.487], [8.597, 4.931, 5.737], [7.717, 8.341, 11.327], [7.706, 2.139, 9.747], [3.53, 3.437, 11.448], [0.085, 3.268, 6.349], [0.01, 3.977, 11.473], [5.901, 6.558, 10.556], [8.351, 9.051, 7.593], [9.152, 0.88, 8.179], [5.559, 10.349, 6.97], [2.531, 4.544, 12.077], [0.5, 6.297, 12.37], [2.138, 6.81, 7.613], [2.093, 0.135, 10.477], [9.706, 9.367, 9.861], [6.672, 2.142, 12.104], [4.06, 2.376, 12.506], [9.245, 4.48, 8.321], [2.243, 1.184, 8.004], [7.773, 6.522, 7.688], [1.119, 5.142, 11.457], [4.112, 10.315, 14.222], [9.147, 3.828, 6.813], [1.614, 5.299, 5.554], [5.506, 2.079, 13.285], [8.038, 7.598, 5.352], [1.598, 0.23, 5.602], [6.657, 4.666, 8.948], [1.607, 3.85, 6.359], [4.051, 5.562, 8.871], [10.165, 6.702, 6.717], [6.602, 9.758, 5.831], [7.284, 1.161, 11.026], [1.216, 6.734, 6.278], [1.252, 8.02, 14.262], [7.294, 6.122, 12.82], [5.1, 9.984, 9.69], [2.69, 1.112, 6.434], [7.347, 6.732, 11.399], [3.146, 10.13, 12.893], [8.995, 9.293, 11.333], [4.199, 9.088, 10.66], [2.843, 9.511, 11.46], [8.066, 5.465, 8.869], [4.837, 4.092, 10.783], [8.625, 0.405, 11.595], [8.619, 6.443, 6.316], [5.19, 9.317, 8.202], [2.451, 5.576, 8.626], [8.099, 9.102, 5.982], [6.148, 3.857, 22.499], [4.678, 7.357, 23.886], [3.382, 2.11, 24.261], [2.262, 5.594, 20.717], [5.824, 9.107, 24.312], [4.302, 8.647, 18.702], [3.417, 0.809, 15.298], [8.677, 3.858, 22.309], [7.498, 2.054, 20.696], [7.264, 5.607, 22.789], [2.013, 2.11, 22.786], [10.756, 0.18, 18.968], [7.427, 5.497, 20.613], [9.5, 7.378, 18.026], [2.015, 9.109, 22.784], [4.042, 9.939, 17.033], [0.576, 2.107, 24.313], [3.451, 0.514, 20.249], [4.951, 3.739, 18.468], [3.383, 9.112, 24.258], [3.381, 5.613, 24.26], [4.678, 0.357, 23.889], [8.726, 3.786, 20.248], [4.631, 2.349, 20.455], [3.468, 4.018, 20.066], [7.806, 0.378, 18.663], [5.374, 0.184, 19.818], [4.559, 5.889, 19.679], [6.351, 9.19, 18.967], [3.428, 7.359, 22.301], [2.458, 9.204, 20.642], [5.822, 5.606, 24.311], [7.089, 7.297, 18.848], [8.632, 5.61, 24.265], [9.992, 2.267, 19.985], [6.084, 2.041, 19.112], [0.898, 3.859, 22.499], [7.572, 9.13, 20.652], [0.899, 7.359, 22.498], [0.576, 9.109, 24.312], [9.928, 7.358, 23.891], [6.226, 9.263, 16.997], [10.474, 2.243, 17.054], [6.26, 5.348, 18.643], [7.506, 3.646, 18.625], [10.946, 8.841, 18.184], [4.676, 3.856, 23.889], [8.678, 0.358, 22.307], [9.88, 5.396, 19.768], [8.634, 2.11, 24.266], [8.679, 7.357, 22.307], [1.085, 2.004, 18.66], [2.13, 3.801, 18.564], [7.265, 2.109, 22.791], [1.714, 7.242, 18.649], [2.064, 9.298, 16.88], [2.858, 0.862, 18.313], [3.427, 0.359, 22.303], [6.15, 0.359, 22.499], [9.93, 0.357, 23.89], [0.899, 0.358, 22.495], [2.013, 5.61, 22.785], [3.134, 7.343, 20.044], [5.824, 2.108, 24.316], [7.266, 9.108, 22.789], [9.106, 0.251, 20.234], [6.152, 7.358, 22.498], [9.928, 3.858, 23.893], [8.633, 9.111, 24.264], [8.778, 7.184, 20.051], [3.425, 3.859, 22.305], [0.575, 5.609, 24.314], [7.716, 7.656, 16.344], [4.138, 2.89, 16.359], [2.15, 2.085, 20.626], [5.745, 3.064, 14.476], [5.289, 1.26, 17.308], [0.974, 10.128, 15.141], [9.812, 9.614, 16.598], [4.342, 9.015, 15.105], [8.42, 4.329, 14.709], [10.435, 2.254, 10.339], [9.99, 8.792, 20.136], [0.592, 5.459, 17.852], [4.586, 6.224, 14.364], [10.056, 8.837, 12.426], [8.634, 1.008, 16.61]]}, "run_times": ["melt and quench of 2 cells with the learned potential PET-MAD, 64 runs (159 atoms): 3,173 to 6,071 s each on 4 vCPUs (AMD EPYC).", "r²SCAN relaxation, 127 runs (159 atoms): 117 to 1,198 s each on 16 vCPUs (AMD EPYC, Intel Xeon).", "HSE06 single point, 4 runs (159 atoms): 474 to 796 s each on 16 vCPUs (AMD EPYC, Intel Xeon)."]}